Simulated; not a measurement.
{"material": "amorphous Bi₅₄La₂₆Hf₂₀ oxide", "family": "optical oxide films and glasses", "design": {"base": "Bi", "second": "Hf", "second_percent": 20, "third": "La", "third_percent": 26, "fourth": null, "fourth_percent": 0}, "nominal_atomic_percent": {"Bi": 20.77, "Hf": 7.69, "La": 10.0, "O": 61.54}, "method": "One cell of this glass, which learned potentials quenched from the melt and DFT then relaxed. One cell's values scatter about the glass's. Springs kept the hot anions from pairing. So fast a quench leaves more disorder than a real glass has, and the composition may really crystallise or unmix. VASP then calculated the cells in r²SCAN+rVV10 at one k-point, without spin. A cell counts as relaxed if no force is over 0.15 eV/Å. A learned potential proposes how the ions follow a strain or a field, and directions in which it slides are pinned. That can leave one cell's modulus a fifth too high. The moduli are Voigt's averages, an upper bound. Neighbours are counted within 1.32 times the cation's usual distance to its three nearest anions, and their means are over the cations. The mean bond length averages each kind of bond's median. The formation energy is from the elements' crystals and molecules, whose runs had their own cutoff and k-meshes, with no correction. The electrons' responses are plain r²SCAN's. The spectrum is of independent electrons on a finer mesh, with the empty bands raised by HSE06's shift. Tauc's line is fitted where α is 30,000 to 200,000 per cm, and no gap is given where it ends well below the cells' lowest transitions. The index is at 633 nm, from ε∞ in a finite field, with that spectrum's dispersion.", "check_against_measurements": {"summary": "Against measurements on dense films and bulk glasses of oxides and oxynitrides, this method's mean error, and its root-mean-square error in a change, were: density 1% low and 5% (45 cases); Young's modulus 18% low and 21% (29 cases); index 1% high and 3% (34 cases); dielectric constant κ 3% low and 37% (76 cases); Tauc gap 13% low and 23% (31 cases, and 1 with no value). Over amorphous materials of all sorts, they were 1% high and 2% for 50 bond lengths, and 1% high and 13% for 53 coordination numbers. No formation energy or thermal conductivity was compared.", "properties": {"density": {"bar": "met", "least_change_taken_as_resolved": "12%"}, "Young's modulus": {"bar": "missed, with an error in a change of 21% (23% among films), against a bar of 11% and 64% for predicting no change", "least_change_taken_as_resolved": "26%"}, "refractive index": {"bar": "missed, with an error in a change of 4.1% among films, against a bar of 3.5% and 19% for predicting no change", "least_change_taken_as_resolved": "7%"}, "dielectric constant κ": {"bar": "missed, with an error in a change of 37% (45% among films), against a bar of 15% and 90% for predicting no change", "least_change_taken_as_resolved": "57%"}, "Tauc gap": {"bar": "missed, with an error in a change of 23%, against a bar of 9% and 39% for predicting no change", "least_change_taken_as_resolved": "26%"}, "mean bond length": {"bar": "missed, with an error in a change of 2.7% among films, against a bar of 2% and 22% for predicting no change", "least_change_taken_as_resolved": "4%"}, "mean coordination number": {"bar": "missed, with an error in a change of 13% (15% among films), against a bar of 10% and 69% for predicting no change", "least_change_taken_as_resolved": "17%"}}}, "atoms_in_the_cell": {"Bi": 22, "Hf": 7, "La": 10, "O": 62}, "density_g_per_cm3": 7.919, "youngs_modulus_gpa": 56.446, "mean_coordination": 5.641, "mean_bond_length_angstrom": 2.309, "formation_energy_ev_per_atom": -2.392, "bulk_modulus_gpa": 43.854, "shear_modulus_gpa": 21.955, "failures": [], "structure_from_the_learned_potential": {"cubic_cell_side_angstrom": 12.251, "positions_angstrom": {"Bi": [[5.596, 10.435, 3.143], [9.537, 7.039, 0.252], [9.762, 5.663, 8.288], [9.448, 8.078, 4.965], [9.424, 3.577, 11.254], [7.152, 3.513, 3.283], [2.222, 1.196, 7.52], [0.754, 2.441, 0.52], [4.982, 10.185, 7.201], [2.0, 3.707, 4.143], [2.533, 5.441, 0.892], [9.576, 10.16, 1.993], [0.2, 8.619, 11.546], [1.384, 11.406, 1.695], [10.888, 1.335, 8.752], [3.836, 7.194, 4.405], [3.61, 4.449, 7.084], [7.411, 0.629, 9.406], [10.548, 11.455, 11.154], [6.613, 6.896, 8.449], [5.835, 6.47, 11.92], [4.219, 0.148, 11.692]], "Hf": [[0.517, 8.292, 2.837], [1.166, 10.574, 8.419], [5.254, 1.161, 5.758], [10.623, 1.727, 2.747], [4.362, 1.102, 2.62], [3.576, 8.748, 0.656], [0.702, 4.678, 9.618]], "La": [[10.942, 3.221, 5.921], [7.267, 3.307, 7.352], [8.489, 0.044, 5.185], [2.281, 10.567, 5.102], [11.336, 5.208, 2.478], [2.986, 7.606, 9.153], [7.666, 0.644, 1.043], [7.468, 9.49, 10.988], [0.453, 6.954, 6.42], [10.019, 9.622, 8.089]], "O": [[0.86, 6.59, 9.542], [4.106, 7.954, 2.406], [0.139, 9.096, 7.454], [7.812, 10.928, 2.983], [3.397, 10.619, 12.21], [8.807, 11.4, 9.411], [1.509, 9.441, 10.088], [3.88, 12.082, 6.327], [5.467, 8.542, 12.039], [1.645, 9.073, 1.268], [10.616, 3.573, 3.728], [8.552, 1.61, 11.165], [0.153, 2.111, 7.567], [2.68, 6.447, 7.059], [6.315, 11.737, 10.793], [5.82, 0.093, 3.988], [5.583, 5.115, 7.381], [6.796, 0.217, 6.782], [3.999, 2.076, 4.33], [11.278, 3.463, 10.214], [1.346, 3.812, 2.05], [7.684, 6.865, 11.114], [3.35, 5.212, 3.7], [9.176, 5.619, 1.682], [11.429, 7.713, 4.37], [8.513, 3.961, 9.323], [8.799, 10.911, 0.077], [1.175, 4.604, 11.684], [11.163, 7.952, 1.649], [10.488, 9.379, 10.558], [0.316, 1.171, 2.291], [9.376, 10.029, 5.726], [9.915, 0.137, 1.778], [1.168, 6.507, 2.027], [11.707, 4.959, 7.826], [10.104, 7.422, 6.848], [1.183, 11.802, 6.678], [2.948, 7.25, 11.79], [7.818, 8.769, 8.84], [2.176, 0.028, 9.21], [3.328, 11.522, 3.117], [8.55, 2.206, 2.529], [2.442, 4.108, 8.872], [11.97, 10.535, 0.241], [3.117, 1.366, 1.063], [4.73, 9.642, 5.137], [11.56, 11.422, 8.822], [9.075, 4.674, 6.586], [5.436, 12.059, 1.244], [2.926, 9.694, 7.589], [0.553, 10.308, 3.342], [1.919, 8.084, 4.491], [5.006, 2.455, 7.248], [9.402, 1.67, 7.264], [7.033, 2.401, 5.081], [5.071, 8.084, 7.803], [0.447, 4.963, 4.91], [5.884, 2.388, 2.067], [10.415, 1.112, 4.636], [11.033, 3.089, 1.028], [5.131, 6.51, 9.974], [8.347, 8.539, 1.021]]}}, "structure_relaxed_by_dft": {"cubic_cell_side_angstrom": 11.994, "positions_angstrom": {"Bi": [[5.158, 10.392, 2.852], [9.263, 6.805, 0.276], [9.75, 5.514, 8.356], [9.171, 7.695, 4.936], [8.966, 3.608, 11.193], [7.475, 3.504, 3.33], [2.456, 1.214, 7.58], [0.813, 2.45, 0.472], [4.955, 9.987, 6.983], [1.813, 3.206, 3.767], [2.663, 5.464, 1.247], [9.231, 9.731, 2.038], [0.304, 7.577, 10.945], [1.378, 11.306, 1.818], [10.795, 1.334, 9.235], [3.664, 7.067, 4.281], [3.59, 4.329, 6.495], [7.406, 0.674, 8.888], [10.775, 10.663, 11.229], [6.671, 6.744, 8.378], [5.805, 6.379, 11.734], [4.117, 0.221, 11.029]], "Hf": [[0.306, 8.326, 2.627], [1.267, 10.302, 8.359], [5.274, 1.234, 5.631], [10.438, 1.595, 2.779], [4.479, 1.525, 2.458], [3.385, 8.614, 0.398], [0.765, 4.295, 9.165]], "La": [[10.643, 3.043, 5.953], [7.016, 3.56, 7.317], [8.232, 11.951, 4.778], [2.074, 10.395, 5.08], [10.966, 5.093, 2.613], [3.103, 7.086, 8.802], [7.541, 0.576, 0.921], [7.315, 9.391, 10.574], [0.426, 6.811, 6.204], [9.883, 9.565, 7.808]], "O": [[0.661, 6.383, 9.165], [3.972, 7.281, 1.842], [0.249, 9.037, 7.165], [7.411, 10.701, 2.706], [3.249, 10.547, 11.805], [8.707, 11.146, 9.267], [1.359, 9.105, 9.974], [3.826, 11.94, 6.228], [5.248, 8.432, 11.553], [2.072, 9.225, 1.801], [9.754, 3.507, 3.766], [8.409, 1.569, 10.876], [0.488, 2.334, 8.304], [2.808, 6.428, 6.335], [5.961, 11.449, 10.236], [5.667, 0.186, 3.854], [5.456, 5.213, 6.747], [6.741, 0.078, 6.653], [4.227, 2.38, 4.287], [10.684, 3.83, 9.837], [1.027, 4.011, 1.903], [7.493, 6.886, 10.578], [2.978, 5.118, 3.438], [8.661, 5.18, 1.483], [11.203, 7.556, 4.333], [7.95, 4.161, 9.338], [8.76, 10.554, 0.06], [1.249, 4.066, 11.09], [10.423, 7.378, 2.026], [10.339, 8.845, 10.227], [0.483, 1.472, 2.748], [9.07, 9.726, 5.425], [10.007, 11.911, 1.84], [0.965, 6.642, 1.708], [11.577, 4.805, 7.438], [9.98, 7.289, 6.834], [1.174, 11.747, 6.765], [2.567, 7.16, 11.331], [7.741, 8.653, 8.427], [2.641, 11.838, 9.187], [3.132, 11.652, 3.074], [8.304, 1.627, 2.789], [2.619, 4.535, 8.41], [11.584, 9.409, 0.825], [2.949, 2.218, 1.45], [4.518, 9.452, 4.9], [11.492, 11.223, 8.878], [8.958, 4.602, 6.593], [5.214, 0.046, 1.122], [2.91, 9.453, 7.391], [0.358, 10.298, 3.423], [1.761, 7.998, 4.264], [4.882, 2.439, 7.206], [9.39, 1.642, 7.705], [7.071, 2.352, 5.196], [5.063, 7.992, 7.93], [0.231, 4.445, 4.673], [6.056, 2.578, 1.842], [10.262, 1.024, 4.723], [10.68, 2.9, 1.078], [5.034, 6.064, 9.8], [7.903, 8.222, 0.942]]}}, "run_times": ["melt and quench on the learned potential PET-MAD-S 1.6 (with VASP's single points, to correct its pressure), 6 runs (96 to 104 atoms): 7,305 to 8,933 s each on 4 vCPUs (AMD EPYC).", "r²SCAN+rVV10 relaxation in VASP, 6 runs (96 to 104 atoms): 698 to 10,248 s each on 16 vCPUs (AMD EPYC, Intel Xeon).", "r²SCAN response to a field in VASP, 4 runs (96 to 104 atoms): 2,975 to 3,787 s each on 16 vCPUs (AMD EPYC).", "r²SCAN response to a field in VASP (again, by damped steps, as the Born charges had missed their sum rule), 2 runs (99 atoms): 3,907 to 4,261 s each on 16 vCPUs (AMD EPYC).", "r²SCAN+rVV10 force constants in VASP, 4 runs (96 to 104 atoms): 1,156 to 3,501 s each on 16 vCPUs (AMD EPYC).", "r²SCAN+rVV10 elastic constants in VASP, 6 runs (96 to 104 atoms): 1,333 to 2,958 s each on 16 vCPUs (AMD EPYC, Intel Xeon).", "HSE06 levels in VASP, 4 runs (96 to 104 atoms): 321 to 659 s each on 16 vCPUs (AMD EPYC, Intel Xeon).", "r²SCAN optical spectrum in VASP, 4 runs (96 to 104 atoms): 863 to 1,509 s each on 16 vCPUs (AMD EPYC, Intel Xeon)."]}